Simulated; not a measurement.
{"formula": "NaGaPaCl6", "space_group": "P-31c", "property": "magnetic ground state among collinear orders", "method": {"name": "r²SCAN+rVV10", "program": "dft", "known_error": "On compounds of Ce, Yb and the actinides in our tests, it told rightly whether a magnet has a net moment or is an antiferromagnet in 29 of 41, and gave moments to 30 of 43 that have no magnetic order. Its competing phases and elements may have used any of our builds. Put on one zero, their energies agreed within 0.13 meV per atom in nine of ten, but about one magnetic run in fifty ended in another state."}, "notes": ["The moments are spins alone, and a site's is that within a sphere whose radius is about 0.4 of its atom's shortest bond.", "The values with spin–orbit coupling rest on a further run, with no atom moved and the spins started along c. All the others leave it out.", "Few compounds of Pa have been made, so a missing competing phase is likelier than usual.", "A partly filled 5f shell has several states in r²SCAN, and a calculation can end in one that is up to 0.1 eV per atom above the lowest, with another gap and another ranking of the magnetic orders.", "The moments on protactinium are the spins alone, without the orbital moment, which opposes the spin and is usually as large or larger. The real moments on protactinium, and their order, may be quite different, or they may vanish.", "This is the lowest state found from seven collinear starts.", "r²SCAN puts the filled 5f levels of protactinium too high and the empty ones too low, so the real gap may be much wider than r²SCAN's, as it was by 1.5 to 2 eV in our tests of three dioxides.", "With spin–orbit coupling a gap in r²SCAN+rVV10 is usually too narrow, so it needn't be nearer the real one than the gap without."], "caution": "Some of these results are doubtful; see the notes after them.", "values": {"magnetic_order": "ferromagnetic", "kind_of_order_is_decided_in_this_method": false, "net_moment_μB_per_formula_unit": 1.0, "magnetisation_T": 0.044, "site_moments_μB": {"Pa": 0.93}, "with_spin_orbit": {"sizes_of_spin_moments_μB": {"Pa": 0.86}, "net_spin_moment_μB_per_formula_unit": 0.93}, "without_it_on_the_same_k_points": {"sizes_of_spin_moments_μB": {"Pa": 0.93}, "net_spin_moment_μB_per_formula_unit": 1.0}}, "structure": {"cell": {"a": 7.014, "c": 12.384}, "sites": [["Na", "2c", "1/3", "2/3", 0.25], ["Ga", "2b", 0, 0, 0], ["Pa", "2d", "2/3", "1/3", 0.25], ["Cl", "12i", 0.0129, 0.3638, 0.6286]], "relaxed_in": "r²SCAN+rVV10", "starting_structure": "a calculated one from the Alexandria database"}, "ground_state": {"method": "r²SCAN+rVV10", "program": "dft", "energy_above_hull_meV_per_atom": 63}, "notes_on_the_results": {"notes": ["The magnetic order is undecided, since the lowest states are too close to rank with confidence. One of them has opposed spins and no net moment, and the values are for another. The spins lie 7.0 Å or more apart and hardly couple, so they would be paramagnetic at all but the lowest temperatures."]}}